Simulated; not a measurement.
{"formula": "V3WMn2", "space_group": "P4/mmm", "property": "relaxed structure and formation energy", "method": {"name": "r²SCAN", "program": "dft", "known_error": "On magnetic metals in our tests, it missed measured formation enthalpies by 0.08 eV per atom and volumes by 2% on average. Its competing phases and elements may have used any of our builds. Put on one zero, their energies agreed within 0.13 meV per atom in nine of ten, but about one magnetic run in fifty ended in another state."}, "notes": ["A learned potential took the relaxation's first steps, and DFT finished it. No distortion of lower symmetry was looked for, except any that an order of spins or orbitals brings, so the crystal may be unstable against one.", "The values with spin–orbit coupling rest on a further run, with no atom moved and the spins started along c. All the others leave it out.", "The hull is built from a list of measured and predicted phases of these elements, in the same method. Most of those were relaxed by a learned potential and then loosely by DFT, which in a few left the potential's cell as it was.", "In our tests the cohesive energies of 22 transition metals missed by 0.4 eV per atom on average, and a compound carries its elements' errors in proportion.", "The states at the Fermi level are averaged over about 0.1 eV.", "A label such as V1 counts that element's sites, in the structure's order.", "The formation energy is relative to bcc V, bcc W and antiferromagnetic δ-Mn (lower in r²SCAN than its usual form).", "Our list of phases has no other structure of this formula, so none was compared.", "r²SCAN can give a metal moments that are too large, or that the real one lacks, and can choose the wrong order.", "r²SCAN's large moments on V made several metals' volumes over 5% too large in our tests."], "values": {"formation_energy_eV_per_atom": -0.147, "energy_above_hull_meV_per_atom": 30, "cohesive_energy_eV_per_atom": 4.89, "band_gap_eV": 0.0, "states_at_fermi_level_per_eV_per_atom": 0.36, "unenhanced_sommerfeld_coefficient_mJ_per_K2_per_mol_of_atoms": 0.85, "density_g_per_cm3": 9.01, "volume_Å3_per_atom": 13.71, "magnetic_order": "antiferromagnetic", "kind_of_order_is_decided_in_this_method": true, "net_moment_μB_per_formula_unit": 0.0, "formation_energy_with_spin_orbit_eV_per_atom": -0.143, "band_gap_with_spin_orbit_eV": 0.0, "states_at_fermi_level_with_spin_orbit_per_eV_per_atom": 0.38, "dimensions_of_bonding": 3, "is_polar": false, "nearest_neighbours_Å": {"V–Mn": 2.58, "V–W": 2.63}, "neighbours": {"V1": "8 Mn at 2.58 Å and 6 V (2 at 2.97 and 4 at 3.02 Å)", "V2": "4 Mn at 2.62 Å, 4 W at 2.63 Å and 6 V (1 at 2.97, 4 at 3.02 and 1 at 3.07 Å)", "W": "8 V at 2.63 Å, 4 W at 3.02 Å and 2 Mn at 3.05 Å", "Mn": "8 V (4 at 2.58 and 4 at 2.62 Å), 5 Mn (1 at 2.91 and 4 at 3.02 Å) and 1 W at 3.05 Å"}, "lowest_mixture_of_other_formulas": [{"formula": "VMn", "space_group": "Pm-3m", "share_of_atoms": 0.667, "formation_energy_eV_per_atom": -0.224, "structure_is_from": "the Materials Project"}, {"formula": "VW", "space_group": "Imma", "share_of_atoms": 0.333, "formation_energy_eV_per_atom": -0.083, "structure_is_from": "OQMD"}], "energy_above_that_mixture_meV_per_atom": 30}, "structure": {"cell": {"a": 3.019, "c": 9.024}, "sites": [["V", "1a", 0, 0, 0], ["V", "2g", 0, 0, 0.3296], ["W", "1d", 0.5, 0.5, 0.5], ["Mn", "2h", 0.5, 0.5, 0.1615]], "relaxed_in": "r²SCAN", "before_relaxation": {"source": "a calculated one from the Alexandria database", "space_group": "P4/mmm", "cell": {"a": 2.948, "c": 8.914}, "sites": [["V", "1a", 0, 0, 0], ["V", "2g", 0, 0, 0.3195], ["W", "1d", 0.5, 0.5, 0.5], ["Mn", "2h", 0.5, 0.5, 0.1593]]}}, "run_times": {"relaxation_and_ground_state": ["The learned potential PET-OMat, first guess at the structure, which DFT may not use (6 atoms): 10 s on 4 vCPUs (AMD EPYC).", "r²SCAN single point, 10 runs (spin-polarised): from 19 s (6 atoms, 384 k-points, light settings) to 7.4 min (12 atoms, 200 k-points, light settings) on 4 vCPUs (AMD EPYC), summing to 19 min.", "r²SCAN single point, 2 runs (12 atoms, 192 k-points, spin-polarised, light settings): 75 s to 1.8 min each on 16 vCPUs (AMD EPYC).", "r²SCAN relaxation, 3 runs (spin-polarised): from 10 s (6 atoms, 486 k-points, 7 steps) to 21 s (12 atoms, 512 k-points, 4 steps) on 16 vCPUs (AMD EPYC), summing to 50 s.", "r²SCAN relaxation (6 atoms, 432 k-points, 6 steps): 16 s on 4 vCPUs (AMD EPYC).", "r²SCAN single point, 27 runs: from 7 s (6 atoms, 384 k-points, light settings) to 33 s (12 atoms, 192 k-points, spin-polarised, light settings) on 4 vCPUs (AMD EPYC), summing to 6.3 min.", "r²SCAN single point, 3 runs (12 atoms, spin-polarised): from 9 s (200 k-points, light settings) to 18 s (512 k-points) on 16 vCPUs (AMD EPYC), summing to 39 s.", "r²SCAN relaxation, with its SCF unconverged (6 atoms, 432 k-points, spin-polarised): 2.9 min on 4 vCPUs (AMD EPYC).", "r²SCAN relaxation (6 atoms, 432 k-points, spin-polarised, 7 steps): 3.1 min on 16 vCPUs (AMD EPYC).", "r²SCAN single point with band energies (12 atoms, 512 k-points, bands at 162 k-points, spin-polarised): 23 s on 16 vCPUs (AMD EPYC).", "r²SCAN single point with density of states (12 atoms, 162 k-points, 1,296-point k-mesh for the density of states, spin-polarised): 19 s on 16 vCPUs (Intel Xeon).", "r²SCAN+SOC single point with density of states (12 atoms, 162 k-points, 1,296-point k-mesh for the density of states): 51 s on 16 vCPUs (AMD EPYC).", "Together these used 4.4 vCPU-hours."]}}